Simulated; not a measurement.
{"formula": "Pb3ZrTi2O9", "space_group": "Cm", "property": "spontaneous polarisation and its reversal", "method": {"name": "r²SCAN, by the Berry phase along a path from a relaxed non-polar structure, at 0 K", "program": "The DFT code, with our own scripts for that structure, the path, the branch and the barrier", "known_error": "In our tests on 22 ferroelectric phases, the polarisation at 0 K was typically 28% from the one measured at finite temperature and usually too high, by half or more in all five with barriers under 5 meV per atom. At worst it was 6.6 times the measured one in SrBi₂Ta₂O₉ and 3.5 times in Sn₂P₂S₆, or 1.9 and 2.3 times other published values, which we took up only after seeing those misses. No measurement tests the barrier or the field."}, "notes": ["The polarisation is the change from the reference, a non-polar structure halfway to the reversed crystal, on the one branch that the Berry phase follows over 7 points of a path from there to the crystal, which are interpolated and not relaxed. It is the charge that this route carries, and one that moves other atoms, or turns whole molecules, can give another size or the opposite sign.", "The components add as vectors along the cell's oblique axes, and so aren't projections.", "The reference was relaxed with its symmetry held, and is given with its own axes, origin and order of sites.", "The shifts of the crystal's sites run from the reference to the crystal, and are measured from the mean of the O atoms.", "The reference is the top of the path. Another route could be easier.", "The ideal field comes from the path's steepest slope of the energy against the polarisation, with the whole crystal turning over at once. Real crystals switch at far lower fields, by moving the walls between domains, if they don't break down first.", "References were sought only in the crystal's primitive cell. An antipolar order that needs a larger cell wasn't tried, and could lie far lower, even below the crystal.", "Where a cation has a lone pair, as Pb, Bi and Sn can, r²SCAN can greatly overstate the polar distortion, as it did in PbTiO₃ and Sn₂P₂S₆.", "The values leave out spin–orbit coupling.", "The remaining notes are on the crystal's structure and ground state.", "The gap in r²SCAN is typically 20 to 30% too narrow, by our tests."], "caution": "Some of these results are doubtful; see the notes after them.", "values": {"spontaneous_polarisation_μC_per_cm2": 93.0, "switching_barrier_upper_bound_meV_per_atom": 22.5, "polar_well_depth_upper_bound_meV_per_atom": 22.5, "ideal_switching_field_upper_bound_MV_per_cm": 4.7, "its_components_along_the_axes_μC_per_cm2": {"a": 82.3, "c": 37.7}, "quanta_between_branches_μC_per_cm2": {"a": 81.5, "c": 55.8}, "shifts_along_the_polarisation_Å": {"Pb1": 0.58, "Pb2": 0.74, "Pb3": 0.41, "Zr": 0.34, "Ti1": 0.33, "Ti2": 0.39, "O1": 0.05, "O2": -0.08, "O3": 0.13, "O4": 0.03, "O5": -0.01, "O6": -0.08}, "reference_band_gap_eV": 2.48, "reference_energy_above_the_crystal_meV_per_atom": 22.5, "reference_structure": {"space_group": "P-3m1", "cell": {"a": 5.665, "c": 7.037}, "sites": [["Pb", "1a", 0, 0, 0], ["Pb", "2d", "1/3", "2/3", 0.2809], ["Zr", "1b", 0, 0, 0.5], ["Ti", "2d", "1/3", "2/3", 0.8213], ["O", "3e", 0.5, 0, 0], ["O", "6i", 0.1694, 0.8306, 0.6794]]}}, "structure": {"cell": {"a": 10.277, "b": 5.603, "c": 7.035, "beta": 85.87}, "sites": [["Pb", "2a", 0, 0, 0], ["Pb", "2a", 0.3346, 0, 0.3257], ["Pb", "2a", 0.6577, 0, 0.6918], ["Zr", "2a", 0.976, 0, 0.4957], ["Ti", "2a", 0.3055, 0, 0.8242], ["Ti", "2a", 0.6511, 0, 0.1651], ["O", "2a", 0.1192, 0, 0.6615], ["O", "2a", 0.4409, 0, -0.0332], ["O", "2a", 0.7878, 0, 0.3039], ["O", "4b", 0.0345, 0.2623, 0.297], ["O", "4b", 0.1962, 0.2527, -0.0254], ["O", "4b", 0.358, 0.2449, 0.6414]], "relaxed_in": "r²SCAN", "starting_structure": "a calculated one from the Materials Project"}, "ground_state": {"method": "r²SCAN", "program": "dft", "energy_above_hull_meV_per_atom": 20, "magnetic_order": "none"}, "notes_on_the_results": {"notes": ["The path has a gap at every point that was calculated.", "The search went on to far references, which take a large shear, or a shift of over 1.2 Å for some atom or 0.56 Å as a root mean square, but any that DFT was given couldn't be relaxed, or changed too far as it relaxed."]}, "run_times": {"this_property": ["r²SCAN relaxation, 8 runs (15 atoms): from 7 s (48 k-points, 8 steps) to 56 s (48 k-points, 32 steps) on 16 vCPUs, summing to 2.9 min.", "r²SCAN single point with band energies, 2 runs (15 atoms, 48 k-points): 10 s (bands at 104 k-points) and 11 s (bands at 70 k-points) on 16 vCPUs.", "r²SCAN single point with Berry-phase polarisation, 7 runs (15 atoms, 180 k-points): 34 to 51 s each on 4 vCPUs (Intel Xeon), summing to 4.9 min.", "The learned potential PET-OMat, screening of polarisation-switching paths (15 atoms, 2 paths): 22 s on 4 vCPUs (AMD EPYC).", "r²SCAN single point (15 atoms, 180 k-points): 16 s on 16 vCPUs (Intel Xeon).", "Together these used 77 vCPU-minutes."]}}